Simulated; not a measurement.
{"formula": "LiAl5S8", "space_group": "F-43m", "property": "band gap", "method": {"name": "HSE06, without phonons or spin–orbit coupling, but for the values that name the coupling", "program": "dft", "known_error": "In our tests on 150 semiconductors to which it gave 1 to 4 eV, HSE06 missed the measured gap by 0.3 eV on average, and was up to about 1 eV too narrow in ionic ones."}, "values": {"band_gap_eV": 3.15, "gap_type": "direct", "valence_top_at": "Γ", "conduction_bottom_at": "Γ", "least_direct_gap_eV": 3.15, "band_gap_with_spin_orbit_eV": 3.11}, "structure": {"cell": {"a": 10.007}, "sites": [["Li", "4a", 0, 0, 0], ["Al", "4c", 0.25, 0.25, 0.25], ["Al", "16e", 0.6324, 0.6324, 0.6324], ["S", "16e", 0.3834, 0.3834, 0.3834], ["S", "16e", 0.8671, 0.8671, 0.8671]], "relaxed_in": "r²SCAN", "starting_structure": "a calculated one from the Alexandria database"}, "ground_state": {"method": "r²SCAN", "program": "dft", "energy_above_hull_meV_per_atom": 5, "band_gap_eV": 2.64, "magnetic_order": "none"}, "notes_on_the_results": {"notes": ["The gap with spin–orbit coupling is HSE06's, less the 0.04 eV that the coupling takes from the gap in r²SCAN on this structure."]}, "run_times": {"this_property": ["HSE06 single point with band energies (14 atoms, 4×4×4 k-mesh, bands at 1 k-point): 18 s on 16 vCPUs (AMD EPYC).", "r²SCAN+SOC single point with band energies (14 atoms, 4×4×4 k-mesh, with a search for the band edges over many further k-points): 13 s on 16 vCPUs (Intel Xeon).", "Together these used 8.3 vCPU-minutes.", "Of these, the runs added for a study of the band edges with spin–orbit coupling (methods run: r²SCAN+SOC) used 3.5 vCPU-minutes.", "A calculation may also rest on runs that weren't added for it."]}}